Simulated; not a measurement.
{"property": "binding energies and charge levels of a defect pair", "host": "wurtzite GaN", "formula": "GaN", "space_group": "P6_3mc", "defect": "C on a site of Ga next to In on a site of Ga", "symbol": "C_Ga–In_Ga", "method": "The defects' values and the gaps are calculated by DFT, and not measured. The main ones are the hybrid HSE06's, with r²SCAN's beside them where those were obtained. The program is the DFT code, a plane-wave PAW code, at 420 eV, with one mean-value k-point in each supercell. In every functional the cell is held at r²SCAN's lattice, and the host's sites and the distances between them are r²SCAN's. At each charge r²SCAN relaxed many starts in the small cell (sites, bonds made or broken, spins and random moves), and the best of those in the main cell. HSE06 then relaxed the best few at the charges that might be stable, with further starts where a carrier might settle on one atom. Charged cells have Kumagai and Oba's correction (Phys. Rev. B 89, 195205), by our own code, with the static permittivity. Band edges are the perfect crystal's in the same functional, a hybrid's from a coarse mesh plus r²SCAN's change to a fine one, and they aren't shifted to the measured gap. As a check of the size, r²SCAN's lowest structures were relaxed again in the large cell. There is no spin–orbit coupling, dispersion term or vibrational energy. Each run's spin is collinear and fixed. Open shells with no net spin were tried only on dangling bonds in a covalent crystal, or where some moments had turned over by themselves. Holes on separate anions were mostly tried only with parallel spins, so their net spin is undecided.", "known_error": "Against 60 measured levels of pairs, most of them in Si and none a deep one in an oxide, this method's HSE06 missed by 0.09 eV on average and by at most 0.42, so close levels or spins may be in the wrong order, and 14 of the 60 came out metastable or at or beyond a band's edge. Against 18 measured binding energies HSE06 missed by 0.21 eV on average and by at most 0.74, nearly always binding too strongly. Other functionals' values weren't checked against measurements. Levels in wide-gap oxides and nitrides are probably less sure, since they move with the share of exact exchange. The large cell moved about 95% of r²SCAN's levels and bindings by 0.09 eV or less, though it tends to move a layered host's further. Searching 61 defects again, with three times the random moves, found a lower state in HSE06 for 5 of them, by 0.2 to 0.5 eV, and at 7 of 183 stable charges.", "definitions": "The two parts are nearest neighbours of their kinds of site, and an interstitial lies beside its partner or on an atom beside it. A binding energy is the separate parts' energy less the pair's, so it's positive where they attract. At a fixed charge the parts share it in the cheapest way that their counted states allow, which may leave a hole (h⁺) or an electron (e⁻) to the crystal. At a given Fermi level each has its own stable charge, and electrons come and go at that level. A neutral defect is the lowest of its neutral state and its charged ones with their carriers given to the crystal, at the band's edge or self-trapped. Each charge has the lowest sites, shape and spin that were found for it, so a level may join states on unlike sites. Levels are thermodynamic. Stable charges, structures and unlabelled values are HSE06's. A level at or just beyond an edge is of a localised state, and may lie inside the real gap, above all where HSE06's is too narrow. Another functional's values are for the same charges, from its own valence band, and may lie outside its own gap. They're left out where no such state was obtained in it, or its lowest isn't counted. A state isn't counted if a carrier has over 30% of its weight spread on the far half of the atoms, so shallow, hydrogen-like levels are missing, and such a donor or acceptor shows as charged across the gap. Nor is one in which the host breaks down at an extreme charge, by joining its anions with more holes than the parts bring or by further atoms leaving their sites, though most that have a milder charge's shape do count, as do most pairs with v_O at +2. Such states weren't searched in full. A state's energy is its cell's less the perfect cell's, with its electrons exchanged at the valence band's top and no reservoir for its atoms. Its nearest atoms are in Å from its middle. An atom's moment is the spin in its share of the cell, which can be a neighbour's dangling bond's. A small v is a vacancy.", "notes_with_values_in_HSE06_unless_they_name_another_method": [], "band_gap_eV": {"HSE06": 3.2, "r2SCAN": 2.35}, "binding_energies": {"at_fixed_charge": [{"reaction": "C_Ga(+2) + In_Ga(0) → C_Ga–In_Ga(+2)", "binding_eV": {"HSE06": 0.47, "r2SCAN": 0.48, "r2SCAN_in_the_large_cell": 0.49}}, {"reaction": "C_Ga(+1) + In_Ga(0) → C_Ga–In_Ga(+1)", "binding_eV": {"HSE06": 0.2, "r2SCAN": 0.22, "r2SCAN_in_the_large_cell": 0.21}}, {"reaction": "C_Ga(+1) + In_Ga(0) + e⁻ → C_Ga–In_Ga(0)", "binding_eV": {"HSE06": 0.4}}], "by_fermi_level_in_HSE06": [{"fermi_level": "the valence band's top", "reaction": "C_Ga(+2) + In_Ga(0) → C_Ga–In_Ga(+2)", "binding_eV": {"HSE06": 0.47}}, {"fermi_level": "mid-gap", "reaction": "C_Ga(+1) + In_Ga(0) → C_Ga–In_Ga(+1)", "binding_eV": {"HSE06": 0.2}}, {"fermi_level": "the conduction band's bottom", "reaction": "C_Ga(+1) + In_Ga(0) + e⁻ → C_Ga–In_Ga(0)", "binding_eV": {"HSE06": 0.4}}], "between_neutral_defects_in_HSE06": {"binding_eV": {"HSE06": 0.4}, "with_their_carriers_in_the_crystal": ["C_Ga(+1)"]}, "further_apart_in_r2SCAN": {"charge": 1, "about": "Some pairings beyond nearest neighbours, on the nearest pair's kinds of site, each relaxed once at its spin, with no search. A negative energy means that it's bound more strongly.", "pairings": [{"sites_apart_Å": 4.5, "energy_above_the_nearest_pair_eV": {"r2SCAN": 0.22}}, {"sites_apart_Å": 4.5, "energy_above_the_nearest_pair_eV": {"r2SCAN": 0.24}}]}}, "stable_charges_in_HSE06": [2, 1, 0], "charge_transition_levels": [{"transition": "(+2/+1)", "above_valence_band_eV": {"HSE06": 0.43, "r2SCAN": -0.01, "r2SCAN_in_the_large_cell": 0.01}, "below_conduction_band_in_HSE06_eV": 2.77}, {"transition": "(+1/0)", "above_valence_band_eV": {"HSE06": 3.0, "r2SCAN": 2.29, "r2SCAN_in_the_large_cell": 2.32}, "below_conduction_band_in_HSE06_eV": 0.2}], "parts_alone": {"C_Ga": {"stable_charges_in_HSE06": [2, 1], "charge_transition_levels": [{"transition": "(+2/+1)", "above_valence_band_eV": {"HSE06": 0.16, "r2SCAN": -0.27, "r2SCAN_in_the_large_cell": -0.27}, "below_conduction_band_in_HSE06_eV": 3.04}]}, "In_Ga": {"stable_charges_in_HSE06": [0], "charge_transition_levels": []}}, "states": [{"method": "HSE06", "charge": 3, "stable_for_fermi_levels_eV": null, "net_spin_μB": 0, "structure": "One C lies 0.51 Å from a 4-fold site of Ga, with 3 N at 1.40 to 1.42 Å. One In lies on a 4-fold site of Ga, with 4 N at 2.07 to 2.23 Å. Those two atoms are 2.85 Å apart.", "energy_eV": {"HSE06": 1719.759}, "of_which_Kumagai_Oba_correction_eV": 1.175}, {"method": "HSE06", "charge": 2, "stable_for_fermi_levels_eV": [0.0, 0.43], "net_spin_μB": 1, "structure": "One C lies 0.62 Å from a 4-fold site of Ga, with 3 N at 1.39 to 1.40 Å. One In lies on a 4-fold site of Ga, with 4 N at 2.08 to 2.29 Å. Those two atoms are 3.32 Å apart. Its largest moments, in μB, are 0.85 on N.", "energy_eV": {"HSE06": 1718.094}, "of_which_Kumagai_Oba_correction_eV": 0.604, "nearest_atoms": ["C -1.03 0.60 -1.16", "In 1.03 -0.60 1.16", "N -0.77 0.45 0.20", "N -1.86 -0.34 -1.80", "N -0.64 1.78 -1.80", "N 1.07 -2.60 0.59", "N 2.78 0.38 0.58", "N 1.05 -0.61 3.28", "N 1.35 -0.78 -2.03"], "next_state_found": {"method": "HSE06", "higher_by_eV": {"HSE06": 0.2}, "net_spin_μB": 1, "structure": "One C lies 0.60 Å from a 4-fold site of Ga, with 3 N at 1.39 to 1.41 Å. One In lies on a 4-fold site of Ga, with 4 N at 2.08 to 2.21 Å. Those two atoms are 3.20 Å apart. Its largest moments, in μB, are 0.85 on N."}}, {"method": "HSE06", "charge": 1, "stable_for_fermi_levels_eV": [0.43, 3.0], "net_spin_μB": 0, "structure": "One C lies on a 4-fold site of Ga, with 4 N at 1.53 to 1.59 Å. One In lies on a 4-fold site of Ga, with 4 N at 2.09 to 2.18 Å. Those two atoms are 3.15 Å apart.", "energy_eV": {"HSE06": 1718.522}, "of_which_Kumagai_Oba_correction_eV": 0.142, "nearest_atoms": ["C -0.80 -1.36 0.00", "In 0.80 1.36 0.00", "N -0.87 0.07 -0.54", "N -2.05 -2.11 -0.50", "N 0.51 -2.08 -0.51", "N -0.77 -1.34 1.59", "N 2.55 0.44 -0.67", "N 0.84 1.42 2.10", "N 0.82 3.36 -0.67"], "next_state_found": {"method": "HSE06", "higher_by_eV": {"HSE06": 0.07}, "net_spin_μB": 0, "structure": "One C lies 0.60 Å from a 4-fold site of Ga, with 3 N at 1.40 to 1.41 Å. One In lies on a 4-fold site of Ga, with 4 N at 2.08 to 2.27 Å. Those two atoms are 3.25 Å apart."}}, {"method": "HSE06", "charge": 0, "stable_for_fermi_levels_eV": [3.0, 3.2], "net_spin_μB": 1, "structure": "One C lies 0.64 Å from a 4-fold site of Ga, with 3 N at 1.43 to 1.47 Å. One In lies on a 4-fold site of Ga, with 4 N at 2.10 to 2.23 Å. Those two atoms are 3.23 Å apart. Its largest moments, in μB, are 0.56 on C.", "energy_eV": {"HSE06": 1721.524}, "of_which_Kumagai_Oba_correction_eV": 0, "nearest_atoms": ["C 0.00 -1.18 -1.10", "In 0.00 1.18 1.10", "N 0.00 -0.90 0.30", "N -1.28 -1.47 -1.76", "N 1.28 -1.48 -1.76", "N -1.73 2.27 0.63", "N 1.73 2.28 0.62", "N -0.01 1.25 3.29", "Ga -1.57 -3.38 -1.24", "Ga 1.57 -3.39 -1.24"], "next_state_found": {"method": "HSE06", "higher_by_eV": {"HSE06": 0.19}, "net_spin_μB": 1, "structure": "One C lies 0.57 Å from a 4-fold site of Ga, with 3 N at 1.45 to 1.47 Å. One In lies on a 4-fold site of Ga, with 4 N at 2.09 to 2.19 Å. Those two atoms are 3.15 Å apart. Its largest moments, in μB, are 0.60 on C."}}, {"method": "HSE06", "charge": -1, "stable_for_fermi_levels_eV": null, "net_spin_μB": 0, "structure": "One N lies between the sites, with 1 C at 1.29 Å, 2 Ga at 1.99 Å and 2 N at 2.33 to 2.34 Å. One C lies 0.78 Å from a 4-fold site of Ga, with 3 N at 1.29 to 1.46 Å. One In lies on a 4-fold site of Ga, with 4 N at 2.18 to 2.71 Å. A 4-fold site of N is empty, 1.03 Å from the N, 2.09 Å from the C and 1.72 Å from the In.", "energy_eV": {"HSE06": 1724.861}, "of_which_Kumagai_Oba_correction_eV": 0.173}], "search": {"charges_tried": [-3, -2, -1, 0, 1, 2, 3], "r2SCAN_relaxations_in_the_small_cell": 444, "r2SCAN_relaxations_in_the_main_cell": 51, "HSE06_relaxations": 14}, "host_crystal": {"lattice": "relaxed in r²SCAN", "primitive_cell_Å": ["3.1830 0.0000 0.0000", "-1.5915 2.7566 0.0000", "0.0000 0.0000 5.1833"], "atoms_Å": ["Ga 0.0000 1.8377 0.0001", "Ga 1.5915 0.9189 2.5917", "N 0.0000 1.8377 1.9530", "N 1.5915 0.9189 4.5447"], "static_permittivity_in_r2SCAN_xx_yy_zz": [9.6, 9.6, 10.6], "supercells": {"small": {"atoms": 72, "nearest_image_Å": 9.9}, "main": {"atoms": 156, "nearest_image_Å": 12.6, "matrix": [[3, -1, 1], [-2, -3, 2], [1, -2, -2]], "k_point": [0.23, 0.27, 0.25]}, "large": {"atoms": 312, "nearest_image_Å": 16.4}}}, "run_times": ["search of many r²SCAN relaxations, four at a time, in the small cell, 10 runs (72 atoms): 627 to 1,591 s each on 16 vCPUs (AMD EPYC).", "r²SCAN relaxation, in the main cell, 56 runs: 49 to 254 s each on 8 vCPUs (AMD EPYC, Intel Xeon).", "HSE06 band edges, in the primitive cell (4 atoms): 11 s on 32 vCPUs (AMD EPYC).", "r²SCAN band edges, in the primitive cell, 2 runs (4 atoms): 6 to 9 s each on 32 vCPUs (AMD EPYC).", "HSE06 relaxation, in the main cell, 15 runs: 6 to 18 s each on one H100.", "r²SCAN relaxation, in the large cell: 58 s on 32 vCPUs (AMD EPYC).", "r²SCAN relaxation, in the large cell, 4 runs: 6 to 9 s each on one H100."]}